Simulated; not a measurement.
{"material": "ZrO2 with Ga on 6.25% of the cation sites and compensating vacancies on 1.56% of the O sites, as a (111) film at +2% biaxial strain", "series": ["Fluorite oxides with 2 Ga on cation sites and 1 anion vacancy, in a cell of 32 formula units, as a (111) film at +2% strain: the host changes", "ZrO2 with 2 X on cation sites and 1 anion vacancy, in a cell of 32 formula units, as a (111) film at +2% strain: the element X changes", "ZrO2 with 2 Ga on cation sites and 1 anion vacancy, in a cell of 32 formula units, as a (111) film: the strain changes", "ZrO2 with 2n Ga on cation sites and n anion vacancies, in a cell of 32 formula units, as a (111) film at +2% strain: the number n changes"], "method": "Plane-wave PAW DFT in our DFT code, with static nuclei, in a neutral periodic cell of 32 formula units, Zr30Ga2O63. Structures were searched with the learned potential PET-MAD, which also proposed the steps, and relaxed on r²SCAN+rVV10's forces at the k-point (¼, ¼, ¼). Values in r²SCAN, PBEsol and LDA are each relaxed again in that functional, on its own lattice, and HSE06's are single points on the r²SCAN+rVV10 structures. Energies, gaps and charges are taken on four k-points that include Γ, after a search for lower electronic states, which also tries spin in the main method, and in the others if the gap is narrow. A gap is between the last filled and the first empty level there, a defect's included. The smooth cutoff is centred at 570 eV, or 510 eV in HSE06. The film is a bulk cell with no surfaces, whose plane is held at this strain from the same composition's stress-free polar phase (positive is tensile). It can stretch and shear out of that plane. The polar phase's long axis is a, its polar and spacer layers alternate along b, and its polar axis is c. Space groups are those of the pure oxides. The starting state was tested for a plateau by relaxing its atoms further, towards 0.001 eV/Å, and then its cell if they moved, and any fall of over 0.5 meV per formula unit was kept. The reversed states and any minimum on a route weren't tested so. The cations are in one fixed quasi-random arrangement. Coordinations are Hoppe's effective ones, with their weighted bond lengths. The dopants' and vacancies' sites aren't searched again in the reversed state, so it can differ in energy. Uniform reversal is a climbing elastic band on which the rows of anions along c are held in step, as is the ions' net shift along a and b. The atoms are otherwise free. A barrier is its top over the starting state. That top wasn't tested for a second unstable direction, so a lower way may lie beside it. The polarisation is half the charge that a reversal moves along c, by Berry phases. Those phases, and the images' and the reversed state's energies, are at (¼, ¼, ¼). The steepest slope is the field along c at which the band's own path would run downhill throughout. Nothing is relaxed in a field, so it only estimates the intrinsic coercive field. Real films switch by nuclei and moving walls, at lower fields. The free path holds no atoms, and its barrier depends on the cell's size. It was searched with PET-MAD, on which its way between the saddles rests. The other methods have only the saddle that is highest in the main one.", "known_errors": ["The checks against measurements give mean differences, for r²SCAN+rVV10 unless another method is named. Our marks were set beforehand. A value's is in brackets, and changes between compositions or stresses have to be within 50% of their size, with 80% going the right way.", "The polarisation by the tetragonal route, against spontaneous ones inferred from Y-doped HfO2 films: 12% off on 3 values (mark 20%). This met our marks.", "That polarisation, against √3 times the remanent one of (111) HfO2 films with Ce, Y or Zr: 2.1 times as large on 5 values (mark 20%); the changes are 46% off; 2 of 2 go the right way. This missed our marks. A remanent value counts only the part of a film that is polar and switches.", "The steepest slope of a uniform reversal's energy against its polarisation, on the route where it's least, against the coercive fields along c of (111) HfO2 films with Ce, Y or Zr: 7.7 times as large on 5 values (mark 50%). This missed our marks. Films switch by nuclei and moving walls.", "Barriers have no measured values. Other dopants weren't checked, nor the effects of vacancies or strain.", "VASP's r²SCAN+rVV10 differs by 4% on 22 barriers (of 74 meV per formula unit on average).", "In undoped crystals, on 24 barriers (of 106 meV per formula unit on average), the differences from the RPA are 5% for r²SCAN+rVV10, 7% for r²SCAN, 5% for PBEsol, 9% for LDA and 12% for HSE06.", "The free path is searched twice, the second time harder, and the lower sound one is kept. ", "Our DFT code warns that the Berry phases' mesh is coarse, but 2×2×4 k-points changed 15 polarisations by 0.3% at most.", "Another quasi-random arrangement of the dopants changed 48 uniform barriers by 11% on average, and 37 meV per formula unit at most."], "doubts": ["Some of these results are doubtful; see the notes after them."], "starting_state": {"r²SCAN+rVV10": {"a_b_c_A": [5.309, 5.083, 5.1], "angles_deg": [91.7, 91.5, 91.4], "volume_per_cation_site_A3": 34.37, "by_element": {"Ga": {"coordination": 5.0, "bond_A": 1.97, "bader_charge_e": 2.0}, "Zr": {"coordination": 6.4, "bond_A": 2.142, "bader_charge_e": 2.69}, "O": {"coordination": 3.2, "bond_A": 2.132, "bader_charge_e": -1.34}}, "mean_anion_shifts_from_fluorite_A": {"tetragonal_along_a": 0.364, "polar_along_c": 0.216, "antipolar_along_c": 0.228}, "mean_stress_in_the_plane_GPa": 4.6}, "gap_eV": {"r²SCAN+rVV10": 3.96, "HSE06": 5.09}}, "uniform_reversal": {"by the tetragonal structure": {"motion": "The threefold oxygens go back through their fluorite sites, and the same layers end polar.", "no_band_to_a_reversed_state": "In r²SCAN+rVV10 the reversed state relaxed to a structure nearer to the tetragonal phase. It ended 0.22 Å rms from the pure tetragonal phase, with 0 atoms over 0.7 Å from its sites, and 9% of the way to the antipolar phase.", "r²SCAN+rVV10": {"tetragonal_minimum": "a distorted one, in which only 61% of the Hf and Zr that could have eight bonds keep them", "anions'_mean_travel_against_the_cations_A": 0.225, "effective_charge_of_an_anion_over_that_travel_e": -1.97, "images": {"charge_switched_uC_per_cm2": [0.0, 5.7, 11.8, 17.9, 26.6, 33.8, 40.6], "energy_meV_per_formula_unit": [0.0, 3.4, 9.0, 10.9, 7.4, 1.3, -2.2], "largest_force_left_eV_per_A": 0.03}}, "top": {"r²SCAN+rVV10": {"a_b_c_A": [5.276, 5.102, 5.102], "angles_deg": [91.4, 91.9, 91.6], "volume_per_cation_site_A3": 34.28, "by_element": {"Ga": {"coordination": 4.3, "bond_A": 1.925, "bader_charge_e": 1.99}, "Zr": {"coordination": 6.1, "bond_A": 2.134, "bader_charge_e": 2.69}, "O": {"coordination": 3.1, "bond_A": 2.121, "bader_charge_e": -1.34}}, "mean_anion_shifts_from_fluorite_A": {"tetragonal_along_a": 0.332, "polar_along_c": 0.111, "antipolar_along_c": 0.113}, "mean_stress_in_the_plane_GPa": 3.9}, "gap_eV": {"r²SCAN+rVV10": 4.15, "HSE06": 5.27}}}, "with the layers changing roles": {"motion": "The spacer layers turn polar as the polar ones turn into spacers. Halfway is the Pbcn structure, or the tetragonal one where the antipolar shift vanishes.", "no_band_to_a_reversed_state": "In r²SCAN+rVV10 the reversed state relaxed to a structure nearer to the tetragonal phase. It ended 0.22 Å rms from the pure tetragonal phase, with 0 atoms over 0.7 Å from its sites, and 9% of the way to the antipolar phase."}, "across the cation planes": {"motion": "The threefold oxygens go on through a plane of cations, by the Pbcm structure. That moves charge the opposite way to the other two routes.", "barrier_meV_per_formula_unit": {"r²SCAN+rVV10": 155.1, "r²SCAN": 161.7, "PBEsol": 151.8, "LDA": 155.5, "HSE06": 178.2}, "polarisation_uC_per_cm2": {"r²SCAN+rVV10": 79.1, "r²SCAN": 80.3, "PBEsol": 78.6, "LDA": 79.0}, "steepest_slope_as_a_field_there_and_back_MV_per_cm": {"r²SCAN+rVV10": [13.5, 14.7], "r²SCAN": [14.0, 14.4], "PBEsol": [14.0, 14.9], "LDA": [14.6, 16.5]}, "reversed_state's_energy_meV_per_formula_unit": {"r²SCAN+rVV10": 14.0, "r²SCAN": 13.1, "PBEsol": 13.0, "LDA": 13.1}, "r²SCAN+rVV10": {"polarisation_normal_to_the_film_uC_per_cm2": 45.0, "anions'_mean_travel_against_the_cations_A": 0.853, "effective_charge_of_an_anion_over_that_travel_e": -2.02, "images": {"charge_switched_uC_per_cm2": [0.0, 8.1, 17.3, 30.2, 45.3, 62.2, 80.0, 96.1, 110.6, 124.4, 137.2, 146.8, 152.8, 158.3], "energy_meV_per_formula_unit": [0.0, 6.9, 27.6, 61.7, 105.1, 141.9, 154.9, 144.9, 117.8, 78.4, 42.1, 26.7, 19.6, 14.0], "largest_force_left_eV_per_A": 0.05}}, "top": {"r²SCAN+rVV10": {"a_b_c_A": [5.327, 5.021, 5.107], "angles_deg": [92.3, 91.2, 91.9], "volume_per_cation_site_A3": 34.1, "by_element": {"Ga": {"coordination": 4.7, "bond_A": 1.942, "bader_charge_e": 1.97}, "Zr": {"coordination": 6.1, "bond_A": 2.136, "bader_charge_e": 2.67}, "O": {"coordination": 3.0, "bond_A": 2.11, "bader_charge_e": -1.33}}, "mean_anion_shifts_from_fluorite_A": {"tetragonal_along_a": 0.346, "polar_along_c": 0.646, "antipolar_along_c": 0.674}, "mean_stress_in_the_plane_GPa": 6.4}, "gap_eV": {"r²SCAN+rVV10": 3.89, "HSE06": 4.97}}}}, "lowest_free_path_found": {"search": "PET-MAD relaxed 2 paths, towards 1 reversed state. The one that was kept, by its r²SCAN+rVV10 top, began as the route across the cation planes, taken by single rows of oxygen. It has 10 high summits in PET-MAD, of which r²SCAN+rVV10 refined 3.", "barrier_meV_per_formula_unit": {"r²SCAN+rVV10": 50.9, "HSE06": 59.9}, "r²SCAN+rVV10": {"barrier_eV_per_cell": 1.63, "barrier_over_the_lowest_uniform_one": 0.33, "rows_of_oxygen_at_the_top": {"under a fifth of the way": 1, "on their way": 3, "over four fifths of the way": 4}}, "top": {"r²SCAN+rVV10": {"a_b_c_A": [5.266, 5.081, 5.114], "angles_deg": [91.5, 91.8, 91.9], "volume_per_cation_site_A3": 34.16, "by_element": {"Ga": {"coordination": 4.9, "bond_A": 1.982, "bader_charge_e": 1.99}, "Zr": {"coordination": 6.6, "bond_A": 2.149, "bader_charge_e": 2.68}, "O": {"coordination": 3.3, "bond_A": 2.136, "bader_charge_e": -1.34}}, "mean_anion_shifts_from_fluorite_A": {"tetragonal_along_a": 0.291, "polar_along_c": 0.824, "antipolar_along_c": 0.817}, "mean_stress_in_the_plane_GPa": 5.5}, "gap_eV": {"r²SCAN+rVV10": 4.16, "HSE06": 5.26}}}, "changes": {"from": "ZrO2 with Ga on 6.25% of the cation sites and compensating vacancies on 1.56% of the O sites, as a (111) film at 0% biaxial strain", "the barrier to uniform reversal across the cation planes, in meV per formula unit": {"r²SCAN+rVV10": 27.5, "r²SCAN": 21.2, "PBEsol": 23.2, "LDA": 29.6, "HSE06": 19.1, "methods_agree_on_the_sign": "yes"}, "the barrier on the lowest free path found, in meV per formula unit": {"r²SCAN+rVV10": 27.5, "HSE06": 39.1, "methods_agree_on_the_sign": "yes among these, but there is no value in r²SCAN, PBEsol and LDA", "note": "The two paths lead to different reversed states, by different routes, which the methods can rank differently."}, "the polarisation that reverses across the cation planes, in μC/cm²": {"r²SCAN+rVV10": 7.4, "r²SCAN": 7.2, "PBEsol": 7.8, "LDA": 7.8, "methods_agree_on_the_sign": "yes"}}, "r²SCAN+rVV10_structure_at_the_top_across_the_cation_planes": {"cell_A": [[10.65, -0.263, -0.149], [-0.082, 10.041, -0.149], [-0.082, -0.263, 10.21]], "fractional_positions": {"Ga": "0.9920 0.0351 0.9699; 0.2286 0.4798 0.2915", "Zr": "0.0150 0.0076 0.4704; 0.9848 0.2334 0.2231; 0.9843 0.2346 0.7242; 0.0185 0.5104 0.9606; 0.0082 0.5136 0.4652; 0.9916 0.7330 0.2214; 0.9867 0.7433 0.7194; 0.2330 0.0121 0.2381; 0.2355 0.0077 0.7034; 0.2595 0.2381 0.9702; 0.2716 0.2411 0.4810; 0.2313 0.5082 0.7042; 0.2718 0.6990 0.9783; 0.2677 0.7458 0.4688; 0.5074 0.0197 0.9730; 0.5206 0.0083 0.4732; 0.4844 0.2351 0.2339; 0.4836 0.2410 0.7273; 0.5226 0.5108 0.9546; 0.5175 0.5097 0.4568; 0.4827 0.7329 0.2223; 0.4847 0.7349 0.7064; 0.7330 0.0072 0.2141; 0.7345 0.0107 0.7182; 0.7648 0.2419 0.9791; 0.7657 0.2398 0.4772; 0.7349 0.5117 0.2084; 0.7385 0.5135 0.7226; 0.7754 0.7525 0.9756; 0.7646 0.7361 0.4746", "O": "0.1188 0.1234 0.0977; 0.1263 0.1521 0.3534; 0.1244 0.1526 0.5997; 0.1193 0.1319 0.8531; 0.0638 0.4172 0.2481; 0.1919 0.4253 0.4846; 0.0553 0.4212 0.7360; 0.1946 0.4212 0.9598; 0.1172 0.6551 0.0868; 0.1283 0.6447 0.3452; 0.1210 0.6473 0.5901; 0.1309 0.6507 0.8363; 0.0594 0.9178 0.2636; 0.1991 0.9315 0.4826; 0.0616 0.9214 0.7025; 0.3681 0.1081 0.1022; 0.3787 0.0961 0.3552; 0.3813 0.0993 0.5971; 0.3667 0.0966 0.8463; 0.3093 0.3200 0.2654; 0.4511 0.3264 0.4909; 0.3052 0.3235 0.7108; 0.4392 0.3243 0.9569; 0.3925 0.5973 0.0805; 0.3723 0.5919 0.3337; 0.3762 0.5955 0.5803; 0.3769 0.5997 0.8302; 0.3062 0.8280 0.2460; 0.4517 0.8180 0.4734; 0.3101 0.8250 0.6974; 0.3961 0.8513 0.9841; 0.6189 0.1530 0.0973; 0.6272 0.1447 0.3466; 0.6269 0.1511 0.5976; 0.6231 0.1458 0.8467; 0.5579 0.4186 0.2237; 0.6935 0.4199 0.4644; 0.5611 0.4251 0.7360; 0.6960 0.4252 0.9767; 0.6287 0.6515 0.0928; 0.6271 0.6497 0.3410; 0.6260 0.6418 0.5929; 0.6281 0.6578 0.8447; 0.5558 0.9193 0.2229; 0.6963 0.9195 0.4769; 0.5575 0.9205 0.7099; 0.6776 0.9208 0.9810; 0.8680 0.1002 0.0948; 0.8743 0.1027 0.3463; 0.8749 0.0974 0.5975; 0.8702 0.1062 0.8491; 0.8120 0.3293 0.2149; 0.9426 0.3278 0.4899; 0.8087 0.3297 0.7278; 0.9477 0.3255 0.9886; 0.8785 0.6013 0.0930; 0.8734 0.6039 0.3442; 0.8732 0.5988 0.5981; 0.8780 0.6074 0.8498; 0.8135 0.8294 0.2097; 0.9403 0.8225 0.4906; 0.8092 0.8304 0.7395; 0.9584 0.8529 0.9754"}}, "notes_on_the_results": {"doubts": ["r²SCAN+rVV10 found no saddle near the free path's top, which was only relaxed across PET-MAD's path, and wasn't relaxed in other functionals."]}, "run_times": ["tighter r²SCAN+rVV10 relaxations of the phases in our DFT code, 6 runs (95 atoms): 51 to 123 s each on 8 vCPUs (AMD EPYC, AMD EPYC 9755).", "one route's r²SCAN+rVV10 relaxations and elastic bands in our DFT code, with starts and steps from PET-MAD, 3 runs (95 atoms): 254 to 1,306 s each on 8 vCPUs (AMD EPYC 9755).", "a search for paths with PET-MAD, and its r²SCAN+rVV10 saddles in our DFT code, 2 runs (95 atoms): 847 to 1,048 s each on 16 vCPUs (AMD EPYC 9755, Intel Xeon 6975P-C).", "r²SCAN+rVV10 single points in our DFT code, with a search for lower electronic states and Bader charges (95 atoms): 1,187 s on 8 vCPUs (AMD EPYC 9755).", "the phases, bands and saddle relaxed again in r²SCAN, in our DFT code, with steps from PET-MAD (95 atoms): 892 s on 8 vCPUs (AMD EPYC 9755).", "tighter r²SCAN relaxations of the phases in our DFT code (95 atoms): 247 s on 8 vCPUs (AMD EPYC 9755).", "r²SCAN single points in our DFT code, with a search for lower electronic states (95 atoms): 538 s on 8 vCPUs (AMD EPYC 9755).", "the phases, bands and saddle relaxed again in PBEsol, in our DFT code, with steps from PET-MAD (95 atoms): 675 s on 8 vCPUs (AMD EPYC 9755).", "tighter PBEsol relaxations of the phases in our DFT code (95 atoms): 194 s on 8 vCPUs (AMD EPYC 9755).", "PBEsol single points in our DFT code, with a search for lower electronic states (95 atoms): 104 s on 8 vCPUs (AMD EPYC 9755).", "the phases, bands and saddle relaxed again in LDA, in our DFT code, with steps from PET-MAD (95 atoms): 800 s on 8 vCPUs (AMD EPYC 9755).", "tighter LDA relaxations of the phases in our DFT code (95 atoms): 176 s on 8 vCPUs (AMD EPYC 9755).", "LDA single points in our DFT code, with a search for lower electronic states (95 atoms): 152 s on 8 vCPUs (AMD EPYC 9755).", "HSE06 single points in our DFT code, with a search for lower electronic states (95 atoms): 53 s on one H100.", "r²SCAN+rVV10 single points in our DFT code, with a search for lower electronic states and Berry phases (95 atoms): 985 s on 8 vCPUs (AMD EPYC 9755).", "r²SCAN single points in our DFT code, with a search for lower electronic states and Berry phases (95 atoms): 588 s on 8 vCPUs (AMD EPYC 9755).", "PBEsol single points in our DFT code, with a search for lower electronic states and Berry phases (95 atoms): 155 s on 8 vCPUs (AMD EPYC 9755).", "LDA single points in our DFT code, with a search for lower electronic states and Berry phases (95 atoms): 208 s on 8 vCPUs (AMD EPYC 9755)."]}